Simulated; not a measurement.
{"formula": "Y4AuBiSe2", "space_group": "P2/m", "property": "orbital make-up of the electronic states", "method": {"name": "r²SCAN+rVV10, with Löwdin's projections of the states", "program": "our DFT code", "known_error": "In our tests on 61 crystals, our DFT code and VASP agreed within 0.05 eV on a centre and 1 point on a share nine times in ten, but another choice of orbitals often changes a share by 10 to 60% of itself, and typically moves a centre by 0.1 eV, or by 0.3 for an early metal's d and 0.7 for a metal's p."}, "notes": ["Our DFT code projects the states on free atoms' orbitals, made orthogonal by Löwdin's method, and our own script averages over energy, so counts and shares are approximate.", "A shell's centre is the mean energy of the middle 80% of its filled states, over all its element's atoms, and its marks are the means around their 10% and 90% points. Its count includes its share of the bonds, so a formally empty shell has one too.", "Energies are from the Fermi level, and states are counted down to −12 eV, or −17 for Y 4d, Bi 6s, Bi 6p and Se 4p. A shell may have gaps between its marks, so its centre is a mean and needn't be a level. Weight in a distant band can pull a mark far out, and the centre too.", "Densities of states are of both spins, and are converged to about 5%, except beside narrow peaks and in dips. Those at the Fermi level are averaged over about 0.1 eV, so beside a steep edge they take in its tail.", "The rest of the states lies in shells that aren't named, such as most elements' outer s, or in no orbital, as between the atoms. Most metals' empty p shells aren't projected on, so their neighbours' counts and shares take in part of that weight.", "The d shell of Y is wide enough to take in part of the neighbours' states, so its weight in the filled states and at the Fermi level can be too high.", "These states are calculated without spin–orbit coupling, which would split Au 5d, Bi 6p and Se 4p."], "values": {"filled_shells": {"Y 4d": {"electrons_per_atom": 2.1, "centre_eV": -2.89, "lower_mark_eV": null, "upper_mark_eV": -0.3}, "Au 5d": {"electrons_per_atom": 9.6, "centre_eV": -5.08, "lower_mark_eV": -5.4, "upper_mark_eV": -4.6}, "Bi 6s": {"electrons_per_atom": 1.6, "centre_eV": -11.38, "lower_mark_eV": -11.6, "upper_mark_eV": -10.6}, "Bi 6p": {"electrons_per_atom": 3.8, "centre_eV": -2.7, "lower_mark_eV": -4.5, "upper_mark_eV": -1.7}, "Se 4p": {"electrons_per_atom": 4.6, "centre_eV": -4.79, "lower_mark_eV": -5.8, "upper_mark_eV": -3.7}}, "states_at_the_fermi_level_per_eV_per_atom": 0.49, "mean_states_per_eV_per_atom_in_ranges_from_the_fermi_level": {"−1.5 to 0 eV": 0.36, "−0.3 to 0 eV": 0.5, "0 to 0.3 eV": 0.47, "0 to 1.5 eV": 0.54}, "shares_at_the_fermi_level_percent": {"Y 4d": 76, "Se 4p": 4, "Bi 6p": 3, "Au 5d": 2, "the rest": 16}, "states_at_the_fermi_level_per_eV_per_atom_of_its_element": {"Y 4d": 0.74, "Au 5d": 0.06, "Bi 6s": 0.005, "Bi 6p": 0.12, "Se 4p": 0.074}}, "structure": {"cell": {"a": 7.139, "b": 4.124, "c": 7.476, "beta": 108.49}, "sites": [["Y", "2m", 0.235, 0, 0.7377], ["Y", "2n", 0.2377, 0.5, 0.2538], ["Au", "1a", 0, 0, 0], ["Bi", "1e", 0.5, 0.5, 0], ["Se", "1f", 0, 0.5, 0.5], ["Se", "1g", 0.5, 0, 0.5]], "relaxed_in": "r²SCAN+rVV10", "starting_structure": "a calculated one from the Alexandria database"}, "ground_state": {"method": "r²SCAN+rVV10", "program": "our DFT code", "energy_above_hull_meV_per_atom": 79, "magnetic_order": "none"}, "notes_on_the_results": {"notes": ["Part of Y 4d lies far down, among the s bands, which pull its lower mark down to −8.1 eV, so that isn't given as a value.", "Within 1.5 eV of the Fermi level the density of states, per eV and atom and averaged over about 0.1 eV, is highest (0.71) at −0.60 eV. Within 1.5 eV of the Fermi level it is lowest (0.093) at the lower end of that range."]}, "run_times": {"this_property": ["Our DFT code, r²SCAN+rVV10 single point with density of states (8 atoms, 270 k-points, 1,600-point k-mesh for the density of states): 33 s on 16 vCPUs (AMD EPYC)."]}}